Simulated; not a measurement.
{"formula": "Ra2CrH6", "space_group": "Fm-3m", "property": "relaxed structure and formation energy", "method": {"name": "r²SCAN", "program": "dft", "known_error": "On magnetic metals in our tests, it missed measured formation enthalpies by 0.08 eV per atom and volumes by 2% on average."}, "notes": ["DFT took every step of the relaxation. No distortion of lower symmetry was looked for, except any that an order of spins or orbitals brings, so the crystal may be unstable against one.", "The values with spin–orbit coupling rest on a further run, with no atom moved and the spins started along c. All the others leave it out.", "The hull is built from a list of measured and predicted phases of these elements, in the same method. Most of those were relaxed by a learned potential and then loosely by DFT, which in a few left the potential's cell as it was.", "In our tests the cohesive energies of 22 transition metals missed by 0.4 eV per atom on average, and a compound carries its elements' errors in proportion.", "The states at the Fermi level are averaged over about 0.1 eV.", "The formation energy leaves out zero-point energy, which matters with so much hydrogen.", "The formation energy is relative to bcc Ra, antiferromagnetic bcc Cr and H₂ molecules.", "Our list of phases has no other structure of this formula, so none was compared.", "Nearly all the compounds of Ra from which the hull is built are copies of like elements' compounds, so a missing competing phase is likelier than usual.", "Radium has no stable isotope, so this crystal is radioactive.", "r²SCAN can give a metal moments that are too large, or that the real one lacks, and can choose the wrong order."], "structure": {"cell": {"a": 8.288}, "sites": [["Ra", "8c", 0.25, 0.25, 0.25], ["Cr", "4a", 0, 0, 0], ["H", "24e", 0.2146, 0, 0]], "relaxed_in": "r²SCAN", "before_relaxation": {"source": "a guess, made by putting other elements into another crystal's structure, with its cell estimated from like compounds, by learned potentials and a fit to DFT's volumes", "space_group": "Fm-3m", "cell": {"a": 8.391}, "sites": [["Ra", "8c", 0.25, 0.25, 0.25], ["Cr", "4a", 0, 0, 0], ["H", "24e", 0.2225, 0, 0]]}}, "values": {"formation_energy_eV_per_atom": -0.416, "energy_above_hull_meV_per_atom": 0, "cohesive_energy_eV_per_atom": 2.69, "band_gap_eV": 0.0, "states_at_fermi_level_per_eV_per_atom": 0.31, "unenhanced_sommerfeld_coefficient_mJ_per_K2_per_mol_of_atoms": 0.73, "density_g_per_cm3": 5.95, "volume_Å3_per_atom": 15.81, "magnetic_order": "ferromagnetic", "kind_of_order_is_decided_in_this_method": true, "net_moment_μB_per_formula_unit": 3.08, "formation_energy_with_spin_orbit_eV_per_atom": -0.416, "band_gap_with_spin_orbit_eV": 0.0, "states_at_fermi_level_with_spin_orbit_per_eV_per_atom": 0.31, "dimensions_of_bonding": 3, "is_polar": false, "nearest_neighbours_Å": {"Cr–H": 1.78, "Ra–H": 2.94}, "neighbours": {"Ra": "12 H at 2.94 Å [RaH₁₂ cuboctahedron]", "Cr": "6 H at 1.78 Å [CrH₆ octahedron]", "H": "1 Cr at 1.78 Å and 4 Ra at 2.94 Å"}, "shortest_distances_of_other_pairs_Å": {"Ra–Cr": 3.59}, "lowest_mixture_of_other_formulas": [{"formula": "RaH2", "space_group": "Pnma", "share_of_atoms": 0.667, "formation_energy_eV_per_atom": -0.536, "structure_is_by_analogy": true}, {"formula": "CrH2", "space_group": "I4/mmm", "share_of_atoms": 0.333, "formation_energy_eV_per_atom": -0.004, "structure_is_from": "the Materials Project"}], "energy_above_that_mixture_meV_per_atom": -57}, "notes_on_the_results": {"notes": ["Through its 12 H, Ra shares faces with 6 Ra and 4 Cr, and corners with 12 Ra. Through its 6 H, Cr shares faces with 8 Ra.", "The relaxed crystal is itself among the listed phases, one built by analogy with a form of Ba₂CrH₆."]}, "run_times": {"relaxation_and_ground_state": ["r²SCAN single point, 7 runs: from 7 s (9 atoms, 7×7×7 k-mesh, light settings) to 52 s (18 atoms, 32 k-points, spin-polarised) on 4 vCPUs (Intel Xeon), summing to 3.6 min.", "r²SCAN single point, 5 runs (spin-polarised): from 21 s (18 atoms, 256 k-points, light settings) to 4.4 min (36 atoms, 169 k-points) on 16 vCPUs, summing to 9.2 min.", "r²SCAN relaxation, 3 runs (spin-polarised): from 34 s (9 atoms, 7×7×7 k-mesh, 5 steps) to 2.4 min (18 atoms, 196 k-points, 5 steps) on 16 vCPUs (Intel Xeon), summing to 4.2 min.", "r²SCAN relaxation (36 atoms, 100 k-points, spin-polarised, 6 steps): 5.6 min on 32 vCPUs (Intel Xeon).", "r²SCAN relaxation, with its SCF unconverged (36 atoms, 100 k-points, spin-polarised): 2.2 min on 16 vCPUs (Intel Xeon).", "r²SCAN single point with band energies (9 atoms, 9×9×9 k-mesh, bands at 68 k-points, spin-polarised): 15 s on 16 vCPUs (Intel Xeon).", "r²SCAN single point with density of states (9 atoms, 5×5×5 k-mesh, 10×10×10 k-mesh for the density of states, spin-polarised): 28 s on 4 vCPUs (Intel Xeon).", "r²SCAN+SOC single point with density of states (9 atoms, 5×5×5 k-mesh, 10×10×10 k-mesh for the density of states): 36 s on 16 vCPUs (Intel Xeon).", "Together these used 7.6 vCPU-hours."]}}